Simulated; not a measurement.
{"formula": "Gd2H2I3Br", "space_group": "P3m1", "property": "magnetic ground state among collinear orders", "method": {"name": "r²SCAN+rVV10", "program": "dft", "known_error": "On compounds whose moments are Gd's in our tests, it told rightly whether a magnet has a net moment or is an antiferromagnet in 74 of 88, and gave a net moment to 14 of the 68 antiferromagnets. Its competing phases and elements may have used any of our builds. Put on one zero, their energies agreed within 0.13 meV per atom in nine of ten, but about one magnetic run in fifty ended in another state."}, "notes": ["The moments are spins alone, and a site's is that within a sphere whose radius is about 0.4 of its atom's shortest bond.", "A label such as Gd1 counts that element's sites, in the structure's order.", "The values with spin–orbit coupling rest on a further run, with no atom moved and the spins started along c. All the others leave it out.", "The gap of a halide in r²SCAN+rVV10 is typically 25 to 35% too narrow, by our tests.", "With spin–orbit coupling a gap in r²SCAN+rVV10 is usually too narrow, so it needn't be nearer the real one than the gap without.", "The nearest spins form triangles, whose three spins can't all be opposed. So a non-collinear order, which this search leaves out, may be lower."], "caution": "Some of these results are doubtful; see the notes after them.", "values": {"magnetic_order": "antiferromagnetic", "kind_of_order_is_decided_in_this_method": true, "net_moment_μB_per_formula_unit": 0.0, "site_moments_μB": {"Gd1": [6.89, -6.89], "Gd2": [6.88, -6.88]}, "with_spin_orbit": {"sizes_of_spin_moments_μB": {"Gd": 6.86}}, "without_it_on_the_same_k_points": {"sizes_of_spin_moments_μB": {"Gd": 6.89}}, "list_of_orders": [{"order": "the ground state's order (spins opposed in 2/3 of the Gd1–Gd1 pairs at 3.98 Å, 2/3 of the Gd2–Gd2 pairs at 3.98 Å, none of the Gd1–Gd2 pairs at 7.30 Å and none at 7.77 Å)", "energy_meV_per_magnetic_atom": -2.4}, {"order": "spins opposed in 2/3 of the Gd1–Gd1 pairs at 3.98 Å, 2/3 of the Gd2–Gd2 pairs at 3.98 Å, all of the Gd1–Gd2 pairs at 7.30 Å and all at 7.77 Å", "energy_meV_per_magnetic_atom": -2.4}, {"order": "spins opposed in 2/3 of the Gd1–Gd1 pairs at 3.98 Å, 2/3 of the Gd2–Gd2 pairs at 3.98 Å, all of the Gd1–Gd2 pairs at 7.30 Å and none at 7.77 Å", "energy_meV_per_magnetic_atom": -2.4}, {"order": "parallel spins", "energy_meV_per_magnetic_atom": 0}]}, "structure": {"cell": {"a": 3.984, "c": 15.077}, "sites": [["Gd", "1a", 0, 0, 0], ["Gd", "1a", 0, 0, 0.4845], ["H", "1b", "1/3", "2/3", 0.4866], ["H", "1c", "2/3", "1/3", 0.9998], ["I", "1b", "1/3", "2/3", 0.1414], ["I", "1b", "1/3", "2/3", 0.8583], ["I", "1c", "2/3", "1/3", 0.6266], ["Br", "1c", "2/3", "1/3", 0.3606]], "relaxed_in": "r²SCAN+rVV10", "starting_structure": "a calculated one from the Open Quantum Materials Database"}, "ground_state": {"method": "r²SCAN+rVV10", "program": "dft", "energy_above_hull_meV_per_atom": 4}, "notes_on_the_results": {"notes": ["By their coarse meshes of k-points, the list's energies can be several meV off.", "Spins are opposed in 2/3 of the Gd1–Gd1 pairs at 3.98 Å and in 2/3 of the Gd2–Gd2 pairs at 3.98 Å. The spins form alternating (100) layers, 3.5 Å apart.", "This is the lowest state found from ten collinear starts. The list's distances and energies, per Gd, are from rougher runs with fewer k-points, on the structure relaxed from parallel spins. With the full k-points, and relaxed only where that promised a gain, this state lies 2.4 meV per Gd below parallel spins. Relaxing this order promised next to no gain, so its structure is the one to which the parallel start relaxed. The list leaves out further states, from −2.4 up."]}}